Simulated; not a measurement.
{"formula": "Li3Cd2Cl7", "space_group": "Cmc2_1", "property": "relaxed structure and formation energy", "method": {"name": "r²SCAN", "program": "dft", "known_error": "On oxides and halides in our tests, it missed measured formation enthalpies by 0.07 eV per atom and volumes by 1% on average. Its competing phases and elements may have used any of our builds. Put on one zero, their energies agreed within 0.13 meV per atom in nine of ten, but about one magnetic run in fifty ended in another state."}, "notes": ["A learned potential took the relaxation's first steps, and DFT finished it. No distortion of lower symmetry was looked for, except any that an order of spins or orbitals brings, so the crystal may be unstable against one.", "The hull is built from a list of measured and predicted phases of these elements, in the same method. Most of those were relaxed by a learned potential and then loosely by DFT, which in a few left the potential's cell as it was.", "A label such as Li1 counts that element's sites, in the structure's order.", "The formation energy is relative to bcc Li, hcp Cd and Cl₂ molecules.", "Our list of phases has no other structure of this formula, so none was compared.", "The gap of a halide in r²SCAN is typically 25 to 35% too narrow, by our tests."], "values": {"formation_energy_eV_per_atom": -1.686, "energy_above_hull_meV_per_atom": 39, "cohesive_energy_eV_per_atom": 3.02, "band_gap_eV": 3.93, "gap_is_direct": false, "least_direct_gap_eV": 3.98, "density_g_per_cm3": 3.16, "volume_Å3_per_atom": 21.63, "magnetic_order": "none", "dimensions_of_bonding": 3, "is_polar": true, "nearest_neighbours_Å": {"Li–Cl": 2.41, "Cd–Cl": 2.57}, "neighbours": {"Li1 and Li2": "4 Cl at 2.41 to 2.58 Å [LiCl₄, with angles of 91 to 139°]", "Cd": "6 Cl at 2.57 to 2.72 Å [CdCl₆ octahedron, angles 84 to 97°]", "Cl1": "2 Li at 2.44 and 2.58 Å and 2 Cd at 2.72 Å", "Cl2 and Cl3": "1 Li at 2.44 to 2.48 Å and 2 Cd at 2.57 to 2.66 Å", "Cl4": "3 Li (1 at 2.41, 1 at 2.46 and 1 at 2.52 Å) and 1 Cd at 2.65 Å"}, "shortest_distances_of_other_pairs_Å": {"Li–Cd": 3.79, "Li–Li": 3.94}, "lowest_mixture_of_other_formulas": [{"formula": "Li2CdCl4", "space_group": "Imma", "share_of_atoms": 0.875, "formation_energy_eV_per_atom": -1.774, "structure_is_from": "the Materials Project"}, {"formula": "CdCl2", "space_group": "R-3m", "share_of_atoms": 0.125, "formation_energy_eV_per_atom": -1.378, "structure_is_from": "the Materials Project"}], "energy_above_that_mixture_meV_per_atom": 39}, "structure": {"cell": {"a": 23.363, "b": 6.636, "c": 6.695}, "sites": [["Li", "4a", 0, 0.2272, 0], ["Li", "8b", 0.2044, 0.2834, 0.0783], ["Cd", "8b", 0.1058, 0.2502, 0.5275], ["Cl", "4a", 0, 0.1156, 0.6301], ["Cl", "8b", 0.0742, 0.4028, 0.1886], ["Cl", "8b", 0.1411, 0.0872, 0.8534], ["Cl", "8b", 0.21, 0.3807, 0.4412]], "relaxed_in": "r²SCAN", "before_relaxation": {"source": "a calculated one from the Alexandria database", "space_group": "Cmc2_1", "cell": {"a": 23.74, "b": 6.754, "c": 6.693}, "sites": [["Li", "4a", 0, 0.2228, 0], ["Li", "8b", 0.2056, 0.291, 0.0621], ["Cd", "8b", 0.1057, 0.2495, 0.5219], ["Cl", "4a", 0, 0.1165, 0.6309], ["Cl", "8b", 0.0734, 0.4028, 0.1845], ["Cl", "8b", 0.141, 0.0918, 0.8511], ["Cl", "8b", 0.2099, 0.3753, 0.4272]]}}, "notes_on_the_results": {"notes": ["Through its 4 Cl, Li1 shares corners with 2 Li (Li–Cl–Li 128°) and 8 Cd. Through its 4 Cl, Li2 shares corners with 6 Li (Li–Cl–Li 107 to 127°) and 5 Cd. Through its 6 Cl, Cd shares corners with 9 Li and 5 Cd (Cd–Cl–Cd 128 to 131°).", "No moments survive from a start with parallel spins.", "The band gap is indirect, from a point near k = (0, 0, 0.13) to Γ. At their nearest, the two edges' k-points lie 0.13 Å⁻¹ apart. The least direct gap lies at a point near k = (0, 0, 0.07). Here k is in the reciprocal axes of the conventional cell."]}, "run_times": {"relaxation_and_ground_state": ["The learned potential PET-MAD, first guess at the structure, which DFT may not use (24 atoms): 10 s on 4 vCPUs (Intel Xeon).", "r²SCAN single point (24 atoms, 20 k-points, spin-polarised): 17 s on 4 vCPUs (AMD EPYC).", "r²SCAN single point (24 atoms, 72 k-points): 14 s on 16 vCPUs (Intel Xeon).", "r²SCAN relaxation (24 atoms, 20 k-points, 5 steps): 9 s on 16 vCPUs (AMD EPYC).", "r²SCAN single point with band energies, 2 runs (24 atoms, 20 k-points): 10 s (bands at 20 k-points) and 59 s (bands at 43 k-points) on 16 vCPUs.", "r²SCAN single point with band energies (24 atoms, 20 k-points, bands at 8 k-points): 12 s on 4 vCPUs (AMD EPYC).", "Together these used 27 vCPU-minutes."]}}